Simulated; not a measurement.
{"formula": "InSbS2", "space_group": "R-3m", "property": "Seebeck coefficient against doping and temperature", "of": {"carriers": "holes"}, "method": {"name": "Boltzmann equation at a constant relaxation time, on HSE06's bands with spin–orbit coupling, as our own script fitted them to its levels and r²SCAN's", "program": "The DFT code and BoltzTraP2 26.3.1", "known_error": "In our tests on five undoped semimetals at 300 K, it had the wrong sign in two, and missed the measured coefficients by 8 to 79 μV/K, while it gave another, Fe₂VAl, a false gap of about 1 eV. In later tests with the DFT code on ScAs and WSi₂, whose bands overlap by over 1 eV, it had the right signs, and missed their small coefficients by up to 7 μV/K. Our only test on a doped crystal whose bands overlap by over 0.1 eV in r²SCAN was Cu₃SbSe₄, which is really a semiconductor, and there it missed measured coefficients by up to 370 μV/K."}, "notes": ["Each mass is that of one parabolic band with as many holes and the same conductivity or Seebeck coefficient. Those are of the holes alone, and count the undoped crystal's own among them. The Seebeck mass is null where no such band was found.", "While one sign of carrier conducts, the coefficient depends on how the relaxation time changes with energy, and not on its length. The second set of values has scattering in proportion to the density of states, which in doped crystals missed measurements by more, nearly always falling short, and sometimes had the wrong sign. Among undoped semimetals it had the measured sign in CoSi, NbP, NbAs, TaAs and ScAs, but on r²SCAN's bands not in Fe₂VAl.", "Doping only moves the Fermi level in the static crystal's bands, which is crude at 10²¹ per cm³. Phonon drag and polarons are left out, and whether the crystal can be so doped or so heated isn't calculated."], "caution": "Some of these results are doubtful; see the notes after them.", "values": {"seebeck_coefficient_microvolt_per_K": null}, "structure": {"cell": {"a": 3.701, "c": 24.877}, "sites": [["In", "3a", 0, 0, 0], ["Sb", "3b", 0, 0, 0.5], ["S", "6c", 0, 0, 0.3926]], "relaxed_in": "r²SCAN+rVV10", "starting_structure": "a calculated one from the Alexandria database"}, "ground_state": {"method": "r²SCAN+rVV10", "program": "dft", "energy_above_hull_meV_per_atom": 107, "magnetic_order": "none"}, "notes_on_the_results": {"notes": ["The interpolation puts a band edge 43 meV beyond every calculated level, which is more than our check allows. So the figures are only a guide, and aren't counted as this crystal's values.", "The bands are r²SCAN's, corrected by a fit to HSE06's own levels at 60 k-points. Near the edges the fit misses a point that is left out of it by about 5 meV, on average.", "The bands have an overlap of 4.35 eV, against an overlap of 3.92 eV in r²SCAN with spin–orbit coupling. A narrow gap or an overlap can change much with the method, and these results with it.", "Within 0.3 eV of their top, the valence bands have maxima at Γ (one valley).", "BoltzTraP2 interpolated the bands from 827 k-points that symmetry leaves distinct, and misses further points in and around the overlap by about 3 meV.", "If the real crystal has a gap, even HSE06 may leave it too narrow or closed, since the structure was relaxed without one, which can move the bonds that set it.", "The undoped crystal's own electrons and holes change the coefficient by 10 μV/K or more up to 10²¹ per cm³ at 300 K, up to 10²¹ at 600 K and up to 10²¹ at 900 K, and the second set's often at heavier doping and lower temperature too. Those values, of which some even have their sign reversed, hang on the overlap, and on giving electrons and holes the same relaxation time.", "The undoped values hang on the overlap, and the coefficient above all on the assumption that electrons and holes have the same relaxation time.", "The values without an axis are for grains of all orientations side by side. It can conduct under 5% as well along c as it does at best, so the coefficient there is of little use, and a few carriers of the other sign can set it.", "No doping that was calculated gives the coefficient the carriers' own sign, so they have no power factor."]}, "run_times": {"this_property": ["r²SCAN single point, 2 runs (4 atoms): 4 s (100 k-points) and 12 s (2,700 k-points) on 4 vCPUs (AMD EPYC).", "r²SCAN single point with band energies (4 atoms, 512 k-points, bands at 267 k-points): 12 s on 4 vCPUs (AMD EPYC).", "r²SCAN+SOC single point with band energies, 9 runs (4 atoms, 675 k-points): from 5 s (bands at 2 k-points) to 15 s (bands at 267 k-points) on 16 vCPUs (AMD EPYC), summing to 81 s.", "Gaussian-process model of a hybrid's correction to the bands, 3 runs: 1 s each on 4 vCPUs (Intel Xeon), summing to 3 s.", "HSE06+SOC single point with band energies, 2 runs (4 atoms, 100 k-points, light settings): 43 s (bands at 26 k-points) and 55 s (bands at 20 k-points) on 16 vCPUs (AMD EPYC).", "BoltzTraP2, band interpolation and Boltzmann transport (4 atoms, 10 bands, 827 irreducible k-points): 39 s on 4 vCPUs (Intel Xeon).", "BoltzTraP2, band interpolation and search for valleys (4 atoms, 10 bands, 827 irreducible k-points): 33 s on 4 vCPUs (Intel Xeon).", "Together these used 55 vCPU-minutes."]}}